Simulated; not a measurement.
{"formula": "Bi4Te3Se3", "space_group": "R3m", "property": "relaxed structure and formation energy", "method": {"name": "r²SCAN+rVV10", "program": "dft", "known_error": "On layered crystals in our tests, it missed measured formation enthalpies by 0.08 eV per atom and volumes by 1.9% on average. Its competing phases and elements may have used any of our builds. Put on one zero, their energies agreed within 0.13 meV per atom in nine of ten, but about one magnetic run in fifty ended in another state."}, "notes": ["A learned potential took the relaxation's first steps, and DFT finished it. No distortion of lower symmetry was looked for, except any that an order of spins or orbitals brings, so the crystal may be unstable against one.", "The values with spin–orbit coupling rest on a further run, with no atom moved. All the others leave it out. In our tests on four compounds of Pb, formation energies lay 0.12 eV per atom below measured enthalpies on average without the coupling, and 0.03 below with it.", "The hull is built from a list of measured and predicted phases of these elements, in the same method. Most of those were relaxed by a learned potential and then loosely by DFT, which in a few left the potential's cell as it was.", "Without spin–orbit coupling, which lowers free atoms of Tl, Pb, Bi and Po, the cohesive energy is too high.", "A label such as Bi1 counts that element's sites, in the structure's order.", "The formation energy is relative to rhombohedral Bi, trigonal Te and trigonal Se.", "The relaxed crystal is itself among the listed phases, one from the Materials Project.", "Its two gaps alone don't show whether spin–orbit coupling has inverted the bands.", "Without spin–orbit coupling, the gap in r²SCAN+rVV10 of a compound of Pb, Bi or Po can be far wider than the real one, as it is in PbTe and Bi₂Te₃.", "With spin–orbit coupling a gap in r²SCAN+rVV10 is usually too narrow, unless the bands are inverted, so it needn't be nearer the real one than the gap without."], "caution": "Some of these results are doubtful; see the notes after them.", "values": {"formation_energy_eV_per_atom": -0.366, "energy_above_hull_meV_per_atom": 1, "cohesive_energy_eV_per_atom": 2.95, "band_gap_eV": 0.46, "gap_is_direct": true, "least_direct_gap_eV": 0.46, "density_g_per_cm3": 7.56, "volume_Å3_per_atom": 31.98, "magnetic_order": "none", "formation_energy_with_spin_orbit_eV_per_atom": -0.277, "band_gap_with_spin_orbit_eV": 0.15, "least_direct_gap_with_spin_orbit_eV": 0.17, "dimensions_of_bonding": 2, "is_polar": true, "nearest_neighbours_Å": {"Bi–Se": 2.88, "Bi–Te": 3.03}, "neighbours": {"Bi1, Bi3 and Bi4": "3 Te at 3.03 to 3.04 Å and 3 Se at 3.08 to 3.10 Å [BiTe₃Se₃ octahedron]", "Bi2": "6 Se (3 at 2.88 and 3 at 3.09 Å) [BiSe₆ octahedron, angles 87 to 96°]", "Te1, Te2 and Te3": "3 Bi at 3.03 to 3.04 Å", "Se1 and Se3": "6 Bi at 3.08 to 3.10 Å", "Se2": "3 Bi at 2.88 Å"}, "lowest_mixture_of_other_formulas": [{"formula": "Bi2Te2Se", "space_group": "R-3m", "share_of_atoms": 0.75, "formation_energy_eV_per_atom": -0.343, "structure_is_from": "the Materials Project"}, {"formula": "Bi2Se3", "space_group": "R-3m", "share_of_atoms": 0.25, "formation_energy_eV_per_atom": -0.439, "structure_is_from": "the Materials Project"}], "energy_above_that_mixture_meV_per_atom": 1}, "structure": {"cell": {"a": 4.264, "c": 60.932}, "sites": [["Bi", "3a", 0, 0, 0], ["Bi", "3a", 0, 0, 0.1012], ["Bi", "3a", 0, 0, 0.4961], ["Bi", "3a", 0, 0, 0.6054], ["Te", "3a", 0, 0, 0.1919], ["Te", "3a", 0, 0, 0.6957], ["Te", "3a", 0, 0, 0.9095], ["Se", "3a", 0, 0, 0.3024], ["Se", "3a", 0, 0, 0.4101], ["Se", "3a", 0, 0, 0.7985]], "relaxed_in": "r²SCAN+rVV10", "before_relaxation": {"source": "a calculated one from the Materials Project", "space_group": "R3m", "cell": {"a": 4.305, "c": 62.011}, "sites": [["Bi", "3a", 0, 0, 0], ["Bi", "3a", 0, 0, 0.1036], ["Bi", "3a", 0, 0, 0.4973], ["Bi", "3a", 0, 0, 0.6059], ["Te", "3a", 0, 0, 0.193], ["Te", "3a", 0, 0, 0.6956], ["Te", "3a", 0, 0, 0.9103], ["Se", "3a", 0, 0, 0.3027], ["Se", "3a", 0, 0, 0.4126], ["Se", "3a", 0, 0, 0.8004]]}}, "notes_on_the_results": {"notes": ["With a gap as narrow as this crystal's, r²SCAN+rVV10 can put the wrong valley lowest, as it does in Ge.", "Through their 3 Te and 3 Se, Bi1, Bi3 and Bi4 each share edges with 9 Bi, and corners with 3 Bi (Bi–Se–Bi 179 to 180°). Through its 6 Se, Bi2 shares edges with 9 Bi, and corners with 3 Bi (Bi–Se–Bi 180°).", "The strongest bonds, judged by their lengths, form layers, and the shortest contact between those is Te–Se at 3.81 Å.", "Another structure of this formula, one from the Materials Project in space group Cm, is level with the crystal, and has nearly the same volume.", "No moments survive from a start with parallel spins.", "The band gap is direct, at Γ."]}, "run_times": {"relaxation_and_ground_state": ["r²SCAN+rVV10 single point (10 atoms, 49 k-points, spin-polarised): 6 s on 16 vCPUs (AMD EPYC).", "r²SCAN+rVV10 single point (10 atoms, 49 k-points): 10 s on 4 vCPUs (Intel Xeon 6975P-C).", "r²SCAN+rVV10 relaxation, 2 runs (10 atoms): 16 s (169 k-points, 2 steps) and 37 s (64 k-points, 6 steps) on 4 vCPUs (Intel Xeon).", "r²SCAN+rVV10 single point with band energies (10 atoms, 100 k-points, bands at 55 k-points): 37 s on 4 vCPUs (Intel Xeon 6975P-C).", "r²SCAN+rVV10 single point with band energies (10 atoms, 100 k-points, bands at 7 k-points): 5 s on 16 vCPUs (AMD EPYC).", "r²SCAN+rVV10+SOC single point with band energies, 2 runs (10 atoms, 49 k-points): 3 s (bands at 7 k-points) and 7 s (with a search for the band edges over many further k-points) on one H100 GPU.", "Together these used 9.6 vCPU-minutes and 11 s of an H100."]}}